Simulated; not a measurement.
{"formula": "Sr2Ca6Mn7FeO24", "space_group": "Amm2", "property": "magnetic ground state among collinear orders", "method": {"name": "r²SCAN+U (U = 1.7 eV on Mn and 2.5 eV on Fe)", "program": "dft", "known_error": "On oxides and halides with a U in our tests, it told rightly whether a magnet has a net moment or is an antiferromagnet in 158 of 184, missed measured ordered moments by 0.3 μB on average, and gave an order to 10 of 11 that really have none. Its competing phases and elements may have used any of our builds. Put on one zero, their energies agreed within 0.13 meV per atom in nine of ten, but about one magnetic run in fifty ended in another state."}, "notes": ["The moments are spins alone, and a site's is that within a sphere whose radius is about 0.4 of its atom's shortest bond.", "A label such as Mn1 counts that element's sites, in the structure's order.", "The polarisation is averaged over about 0.1 eV.", "Moments that are too large can reverse the polarisation's sign, as they do in iron."], "caution": "Some of these results are doubtful; see the notes after them.", "structure": {"cell": {"a": 7.509, "b": 10.621, "c": 10.621}, "sites": [["Sr", "4c", 0.2498, 0, -0.0004], ["Ca", "4c", 0.25, 0, 0.5], ["Ca", "8f", 0.2496, 0.2504, 0.2499], ["Mn", "2a", 0, 0, 0.2514], ["Mn", "2a", 0, 0, 0.748], ["Mn", "2b", 0.5, 0, 0.748], ["Mn", "4d", 0, 0.2482, 0.4998], ["Mn", "4e", 0.5, 0.2485, 0.4999], ["Fe", "2b", 0.5, 0, 0.2515], ["O", "4c", 0.2492, 0, 0.2535], ["O", "4c", 0.2499, 0, 0.7463], ["O", "4d", 0, 0.1242, 0.3758], ["O", "4d", 0, 0.124, 0.6238], ["O", "4d", 0, 0.128, 0.8717], ["O", "4d", 0, 0.1281, 0.1276], ["O", "4e", 0.5, 0.1239, 0.624], ["O", "4e", 0.5, 0.1243, 0.3765], ["O", "4e", 0.5, 0.1278, 0.8717], ["O", "4e", 0.5, 0.1286, 0.1275], ["O", "8f", 0.2497, 0.2466, 0.4997]], "relaxed_in": "r²SCAN+U (U = 1.7 eV on Mn and 2.5 eV on Fe)", "starting_structure": "a calculated one from the Materials Project"}, "values": {"magnetic_order": "ferrimagnetic", "kind_of_order_is_decided_in_this_method": true, "net_moment_μB_per_formula_unit": 7.2, "magnetisation_T": 0.2, "site_moments_μB": {"Mn1": 2.59, "Mn2": 2.47, "Mn3": -2.46, "Mn4": -2.46, "Mn5": 2.58, "Fe": 3.39, "O1": 0.04, "O8": 0.04, "O10": 0.03}, "spin_polarisation_at_fermi_level_percent": 0, "list_of_orders": [{"order": "the ground state's order (spins opposed in all of the Mn2–Mn4 pairs at 3.74 Å, all of the Mn3–Mn5 pairs at 3.74 Å, all of the Mn1–Mn4 pairs at 3.75 Å, none of the Fe–Mn5 pairs at 3.75 Å and all of the Mn2–Mn3 pairs at 3.76 Å)", "energy_meV_per_magnetic_atom": -56}, {"order": "spins opposed in none of the Mn2–Mn4 pairs at 3.74 Å, all of the Mn3–Mn5 pairs at 3.74 Å, all of the Mn1–Mn4 pairs at 3.75 Å, none of the Fe–Mn5 pairs at 3.75 Å and none of the Mn2–Mn3 pairs at 3.76 Å", "energy_meV_per_magnetic_atom": -45}, {"order": "spins opposed in half of the Mn2–Mn4 pairs at 3.74 Å, all of the Mn3–Mn5 pairs at 3.74 Å, half of the Mn1–Mn4 pairs at 3.75 Å, none of the Fe–Mn5 pairs at 3.75 Å and all of the Mn2–Mn3 pairs at 3.76 Å", "energy_meV_per_magnetic_atom": -41}, {"order": "spins opposed in all of the Mn2–Mn4 pairs at 3.74 Å, all of the Mn3–Mn5 pairs at 3.74 Å, all of the Mn1–Mn4 pairs at 3.75 Å, all of the Fe–Mn5 pairs at 3.75 Å and all of the Mn2–Mn3 pairs at 3.76 Å", "energy_meV_per_magnetic_atom": -13.7}, {"order": "parallel spins", "energy_meV_per_magnetic_atom": 0}, {"order": "Fe opposed to Mn (spins opposed in none of the Mn2–Mn4 pairs at 3.74 Å, none of the Mn3–Mn5 pairs at 3.74 Å, none of the Mn1–Mn4 pairs at 3.75 Å, all of the Fe–Mn5 pairs at 3.75 Å and none of the Mn2–Mn3 pairs at 3.76 Å)", "energy_meV_per_magnetic_atom": 33}]}, "ground_state": {"method": "r²SCAN+U", "program": "dft", "energy_above_hull_meV_per_atom": 60}, "notes_on_the_results": {"notes": ["By their coarse meshes of k-points, the list's energies can be several meV off.", "Spins are opposed in all of the Mn2–Mn4 pairs at 3.73 Å and in all of the Mn1–Mn4 pairs at 3.73 Å. The pairs that O bridges at over 140° are Mn–O–Mn at 3.73 to 3.78 Å (178 to 180°), all opposed; and Fe–O–Mn at 3.73 to 3.78 Å (178 to 180°), all parallel.", "This is the lowest state found from 64 collinear starts. The list's distances and energies, per Mn or Fe atom, are from rougher runs with fewer k-points, on the structure relaxed from parallel spins. With the two compared states relaxed and with the full k-points, this state lies 68 meV per Mn or Fe atom below parallel spins. The list leaves out further states, from −39 up.", "The electrons with a U may settle in several states, and this is the lowest that a search found in this cell.", "The minority spin has a gap of 0.94 eV, with the Fermi level within 0.05 eV of its lower edge.", "The crystal comes out as a metal with its U, which suits insulators: a U favours moments, and an order of charges or orbitals that would open a gap can be missed."]}}